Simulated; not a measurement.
{"material": "Ru on AlGaN₂(10-10)", "family": "contacts to nitride semiconductors", "design": {"semiconductor": "AlGaN2", "face": "(10-10)", "contact": "Ru"}, "name": "Ru on AlGaN₂(10-10)", "semiconductor": "AlGaN2", "semiconductor_face": "(10-10)", "contact": "Ru", "contact_structure": "hcp", "contact_space_group": "P6_3/mmc", "spin": "none, so any magnetic order is left out", "terminating_element": null, "segregated_element": null, "method": "Periodic cells of alternating semiconductor and contact, each with two interfaces and its own orientation of the contact, which takes the strain. The learned potential PET-MAD chose each cell's endings and arrangement. Our DFT code then relaxed all but the semiconductor's middle in r²SCAN (with that build's own PAW datasets, at 510 eV). That build's own runs of the bulk crystals set its energies and levels against tables of the crystals' lattices, energies of formation and HSE06 band edges. Those tables and the comparison with measurements were made beforehand, with older builds of our DFT code. A barrier joins r²SCAN's Fermi level to the bulk's HSE06 band edges through the electrostatic potential in that middle, with spin–orbit coupling in the valence edge. It is the named face's, and the interface energy is the mean of that face's and the opposite one's. The interface energy is against the bulk semiconductor and the strained contact, whose strain energy is the learned potential's, at the chemical potentials given, which are in the middle of any range that is left free, and against the pure element for any added atoms. That with no reservoir has each cell at the potentials that favour it least, of those that the two crystals allow with the difference between the two mixed elements held as given. A relaxation has settled once its forces are under 0.12 eV/Å and the next step promises under 0.03 eV, or once they are under 0.35 eV/Å and two steps have gained under 0.03 eV.", "check_against_measurements": {"summary": "This method failed its comparison with measurements on such contacts. Against published electron barriers of 13 contacts on GaN and AlN, it was 1.16 eV off (root mean square), though studies of n-type and p-type layers differ by more than that among themselves. Within one study, the difference between two contacts was 1.00 eV off, which is worse than the 0.42 eV of predicting none. AlGaN₂, BN, most compounds and interface energies are unchecked. That comparison came before the search was made to favour stoichiometric faces, and a rerun of most of its cases was still worse than predicting none. The calculated gaps of GaN and AlN are 3.15 and 5.61 eV, against a measured 3.43 (Liu et al., MRS Proceedings) and 6.02 (Physical Review B 82, 075208, 2010). So these values are this method's, and aren't known to be a real contact's.", "properties": {}}, "notes": ["this face is nonpolar, but the ordered crystal's two sides differ, so the barrier is one side's, and is rough, as the potential's slope in the semiconductor's middle is followed in a straight line to the face", "every interface is clean and at 0 K; the search lets the outer 3 to 4 Å of each crystal mix, which for a reactive metal can take up most or all of the contact, as that may be only 11 Å thick", "the search is short and can miss the lowest arrangement, and the barriers have no image lowering or band bending", "the k-mesh is shifted to leave out the zone's centre, so states at a band's very edge aren't sampled; a negative barrier means that the Fermi level lies in the band, and its size is rough", "VASP supplied the band edges' small steps from the k-mesh to the true extrema, and the spin–orbit shift", "the two mixed elements' chemical potentials differ as the energies of formation of AlN and GaN do, or as nearly as the contact allows", "in choosing the cells, any more or less N than a stoichiometric face has was priced at whichever end of the semiconductor's range of chemical potentials favours it least", "AlGaN₂ is an ordered crystal, which stands for the alloy with equal parts"], "electron_barrier_eV": 2.18, "hole_barrier_eV": 2.0, "hse06_band_gap_eV": 4.18, "interface_energy_J_per_m2": 2.85, "interface_energy_with_no_reservoir_J_per_m2": 2.85, "values_are": "means over the cells", "cells_without_a_result": 0, "barrier_standard_error_eV": 0.19, "barrier_standard_error_is": "from the 0.27 eV by which such a contact's cells usually scatter", "chemical_potentials_against_the_elements_eV": {"Al": -2.6, "Ga": -0.65, "N": -0.65, "Ru": 0.0}, "cells": [{"contact_face": "(10-10)", "contact_strains_percent": [6.5, -2.0], "area_angstrom2": 48.1, "formula": "Al24Ga26N50Ru47", "electron_barrier_eV": 2.18, "hole_barrier_eV": 2.0, "interface_energy_J_per_m2": 2.7, "rough_electron_barrier_at_the_opposite_face_eV": 2.22, "k_mesh": [6, 4, 1], "largest_force_eV_per_angstrom": 0.119, "relaxation_settled": true, "thickest_mixed_layer_angstrom": 0.0, "contact_atoms": 47, "contact_atoms_over_3.6_angstrom_from_the_semiconductors": 29, "structure_from_the_learned_potential": {"lattice_angstrom": [[0.0, 5.098, 0.0], [-9.436, 0.0, 0.0], [-3.196, -2.374, 36.84]], "species": ["Ru", "Ru", "Ru", "Ru", "Ru", "Ru", "Ru", "Ru", "Ru", "Ru", "Ru", "Ru", "Ru", "Ru", "Ru", "Ga", "N", "N", "Ga", "N", "N", "Al", "Al", "Al", "N", "Ga", "N", "N", "N", "Ga", "Ga", "Al", "N", "Al", "N", "Al", "N", "Ga", "N", "Ga", "N", "Ga", "N", "Al", "N", "Al", "N", "Al", "N", "Ga", "N", "Ga", "N", "Ga", "N", "Al", "N", "Al", "N", "Al", "N", "Ga", "N", "Ga", "N", "Ga", "N", "Al", "N", "Al", "N", "Al", "N", "Ga", "N", "Ga", "N", "Ga", "N", "Al", "N", "Al", "N", "Al", "N", "Ga", "N", "Ga", "N", "Ga", "N", "Al", "N", "Al", "Al", "N", "N", "N", "N", "Ga", "Ga", "Ga", "N", "N", "Al", "Al", "N", "N", "Al", "Ga", "N", "N", "N", "Ga", "Ga", "Ru", "Ru", "Ru", "Ru", "Ru", "Ru", "Ru", "Ru", "Ru", "Ru", "Ru", "Ru", "Ru", "Ru", "Ru", "Ru", "Ru", "Ru", "Ru", "Ru", "Ru", "Ru", "Ru", "Ru", "Ru", "Ru", "Ru", "Ru", "Ru", "Ru", "Ru", "Ru"], "cartesian_positions_angstrom": [[-7.078, 1.54, -14.37], [-2.295, 4.082, -14.346], [-4.704, 2.834, -14.371], [-0.014, 0.306, -14.308], [-2.333, 1.566, -13.61], [-7.053, 4.068, -13.595], [-4.704, 0.288, -13.603], [-9.39, 2.82, -13.476], [-5.888, 2.216, -12.162], [-3.491, 3.468, -12.156], [-8.185, 0.869, -12.081], [-1.167, 4.823, -12.038], [-5.84, 4.806, -11.297], [-3.492, 0.86, -11.296], [-8.139, 3.472, -11.131], [-1.328, 2.667, -10.586], [-7.58, 0.148, -10.402], [-1.691, 0.732, -10.378], [-4.682, 2.704, -10.133], [-7.884, 3.179, -8.748], [-1.575, 3.228, -8.693], [-1.577, 5.112, -8.632], [-4.716, 5.128, -8.567], [-7.85, 5.049, -8.563], [-4.717, 3.27, -8.39], [-9.419, 2.547, -7.794], [0.002, 0.577, -7.743], [-3.136, 0.602, -7.701], [-6.291, 0.599, -7.701], [-6.382, 2.547, -7.721], [-3.077, 2.552, -7.679], [-6.29, 0.006, -5.88], [-6.308, 3.212, -5.901], [-3.142, 0.01, -5.879], [-3.132, 3.219, -5.881], [-9.438, 0.004, -5.908], [-9.436, 3.201, -5.941], [-7.864, 2.55, -4.994], [-7.864, 0.584, -4.994], [-4.718, 2.55, -4.994], [-4.718, 0.584, -4.994], [-1.573, 2.55, -4.994], [-1.573, 0.584, -4.994], [-4.718, 0.012, -3.178], [-4.718, 3.217, -3.178], [-1.573, 0.012, -3.178], [-1.573, 3.217, -3.178], [-7.864, 0.012, -3.178], [-7.864, 3.217, -3.178], [-6.291, 2.55, -2.27], [-6.291, 0.584, -2.27], [-3.145, 2.55, -2.27], [-3.145, 0.584, -2.27], [-9.436, 2.55, -2.27], [-9.436, 0.584, -2.27], [-3.145, 0.012, -0.454], [-3.145, 3.217, -0.454], [-9.436, 0.012, -0.454], [-9.436, 3.217, -0.454], [-6.291, 0.012, -0.454], [-6.291, 3.217, -0.454], [-4.718, 2.55, 0.454], [-4.718, 0.584, 0.454], [-1.573, 2.55, 0.454], [-1.573, 0.584, 0.454], [-7.864, 2.55, 0.454], [-7.864, 0.584, 0.454], [-1.573, 0.012, 2.27], [-1.573, 3.217, 2.27], [-7.864, 0.012, 2.27], [-7.864, 3.217, 2.27], [-4.718, 0.012, 2.27], [-4.718, 3.217, 2.27], [-3.145, 2.55, 3.178], [-3.145, 0.584, 3.178], [-9.436, 2.55, 3.178], [-9.436, 0.584, 3.178], [-6.291, 2.55, 3.178], [-6.291, 0.584, 3.178], [-9.436, 0.012, 4.994], [-9.436, 3.217, 4.994], [-6.291, 0.012, 4.994], [-6.291, 3.217, 4.994], [-3.145, 0.012, 4.994], [-3.145, 3.217, 4.994], [-1.572, 2.55, 5.9], [-1.577, 0.586, 5.909], [-7.866, 2.549, 5.886], [-7.865, 0.589, 5.891], [-4.715, 2.554, 5.902], [-4.714, 0.589, 5.907], [-7.866, 5.112, 7.698], [-7.877, 3.22, 7.698], [-1.581, 5.106, 7.726], [-4.706, 5.121, 7.726], [-1.569, 3.212, 7.725], [-4.706, 3.223, 7.729], [-6.294, 0.608, 8.59], [-0.002, 0.574, 8.608], [-6.308, 2.564, 8.586], [-3.13, 2.547, 8.626], [-9.428, 2.532, 8.618], [-3.142, 0.587, 8.675], [-6.337, 3.288, 10.386], [-6.292, 0.066, 10.41], [-9.431, 5.076, 10.412], [-9.42, 3.187, 10.443], [-3.094, 3.239, 10.473], [-3.141, 5.138, 10.534], [-4.75, 2.647, 11.188], [-7.874, 0.657, 11.223], [-4.767, 0.7, 11.299], [-1.512, 0.515, 11.367], [-1.509, 2.482, 11.419], [-7.842, 2.625, 11.434], [-0.997, 4.49, 13.201], [-7.767, 0.26, 13.191], [-5.386, 1.528, 13.287], [-3.202, 3.058, 13.368], [-7.92, 2.973, 13.979], [-5.546, 4.167, 14.018], [-0.803, 1.86, 14.023], [-3.182, 0.462, 14.049], [-9.096, 4.939, 15.44], [-6.736, 1.09, 15.474], [-1.99, 3.651, 15.53], [-4.367, 2.347, 15.541], [-4.364, 4.902, 16.28], [-1.982, 1.088, 16.284], [-6.712, 3.628, 16.279], [-9.076, 2.357, 16.287], [-7.897, 0.449, 17.834], [-5.534, 1.718, 17.853], [-0.818, 4.287, 17.85], [-3.172, 3.004, 17.856], [-0.818, 1.729, 18.627], [-7.892, 3.002, 18.618], [-3.173, 0.456, 18.614], [-5.54, 4.272, 18.616], [-9.071, 4.911, 20.142], [-6.709, 1.088, 20.147], [-1.998, 3.64, 20.158], [-4.352, 2.362, 20.152], [-2.017, 1.086, 20.992], [-9.075, 2.366, 20.927], [-4.348, 4.916, 20.945], [-6.702, 3.636, 20.956]]}, "structure_relaxed_in_r2scan": {"lattice_angstrom": [[0.0, 5.098, 0.0], [-9.436, 0.0, 0.0], [-3.215, -2.391, 36.854]], "species": ["Ru", "Ru", "Ru", "Ru", "Ru", "Ru", "Ru", "Ru", "Ru", "Ru", "Ru", "Ru", "Ru", "Ru", "Ru", "Ga", "N", "N", "Ga", "N", "N", "Al", "Al", "Al", "N", "Ga", "N", "N", "N", "Ga", "Ga", "Al", "N", "Al", "N", "Al", "N", "Ga", "N", "Ga", "N", "Ga", "N", "Al", "N", "Al", "N", "Al", "N", "Ga", "N", "Ga", "N", "Ga", "N", "Al", "N", "Al", "N", "Al", "N", "Ga", "N", "Ga", "N", "Ga", "N", "Al", "N", "Al", "N", "Al", "N", "Ga", "N", "Ga", "N", "Ga", "N", "Al", "N", "Al", "N", "Al", "N", "Ga", "N", "Ga", "N", "Ga", "N", "Al", "N", "Al", "Al", "N", "N", "N", "N", "Ga", "Ga", "Ga", "N", "N", "Al", "Al", "N", "N", "Al", "Ga", "N", "N", "N", "Ga", "Ga", "Ru", "Ru", "Ru", "Ru", "Ru", "Ru", "Ru", "Ru", "Ru", "Ru", "Ru", "Ru", "Ru", "Ru", "Ru", "Ru", "Ru", "Ru", "Ru", "Ru", "Ru", "Ru", "Ru", "Ru", "Ru", "Ru", "Ru", "Ru", "Ru", "Ru", "Ru", "Ru"], "cartesian_positions_angstrom": [[-7.034, 1.553, -14.388], [-2.305, 4.105, -14.385], [-4.643, 2.795, -14.399], [0.006, 0.298, -14.322], [-2.334, 1.599, -13.638], [-7.085, 4.128, -13.61], [-4.734, 0.316, -13.611], [-9.414, 2.848, -13.508], [-5.9, 2.276, -12.216], [-3.474, 3.474, -12.192], [-8.187, 0.911, -12.085], [-1.196, 4.811, -12.075], [-5.844, 4.828, -11.303], [-3.47, 0.922, -11.33], [-8.112, 3.489, -11.172], [-1.305, 2.664, -10.595], [-7.576, 0.178, -10.406], [-1.714, 0.709, -10.397], [-4.739, 2.742, -10.156], [-7.883, 3.195, -8.717], [-1.569, 3.223, -8.692], [-1.578, 5.106, -8.634], [-4.725, 5.121, -8.566], [-7.85, 5.057, -8.569], [-4.716, 3.252, -8.389], [-9.418, 2.551, -7.791], [-0.003, 0.584, -7.743], [-3.137, 0.591, -7.702], [-6.294, 0.596, -7.688], [-6.383, 2.545, -7.713], [-3.075, 2.54, -7.69], [-6.291, 0.005, -5.88], [-6.306, 3.213, -5.89], [-3.143, 0.005, -5.886], [-3.131, 3.214, -5.884], [-9.438, 0.005, -5.913], [-9.437, 3.203, -5.933], [-7.864, 2.55, -4.994], [-7.864, 0.584, -4.994], [-4.718, 2.55, -4.994], [-4.718, 0.584, -4.994], [-1.573, 2.55, -4.994], [-1.573, 0.584, -4.994], [-4.718, 0.012, -3.178], [-4.718, 3.217, -3.178], [-1.573, 0.012, -3.178], [-1.573, 3.217, -3.178], [-7.864, 0.012, -3.178], [-7.864, 3.217, -3.178], [-6.291, 2.55, -2.27], [-6.291, 0.584, -2.27], [-3.145, 2.55, -2.27], [-3.145, 0.584, -2.27], [-9.436, 2.55, -2.27], [-9.436, 0.584, -2.27], [-3.145, 0.012, -0.454], [-3.145, 3.217, -0.454], [-9.436, 0.012, -0.454], [-9.436, 3.217, -0.454], [-6.291, 0.012, -0.454], [-6.291, 3.217, -0.454], [-4.718, 2.55, 0.454], [-4.718, 0.584, 0.454], [-1.573, 2.55, 0.454], [-1.573, 0.584, 0.454], [-7.864, 2.55, 0.454], [-7.864, 0.584, 0.454], [-1.573, 0.012, 2.27], [-1.573, 3.217, 2.27], [-7.864, 0.012, 2.27], [-7.864, 3.217, 2.27], [-4.718, 0.012, 2.27], [-4.718, 3.217, 2.27], [-3.145, 2.55, 3.178], [-3.145, 0.584, 3.178], [-9.436, 2.55, 3.178], [-9.436, 0.584, 3.178], [-6.291, 2.55, 3.178], [-6.291, 0.584, 3.178], [-9.436, 0.012, 4.994], [-9.436, 3.217, 4.994], [-6.291, 0.012, 4.994], [-6.291, 3.217, 4.994], [-3.145, 0.012, 4.994], [-3.145, 3.217, 4.994], [-1.572, 2.549, 5.903], [-1.575, 0.586, 5.907], [-7.866, 2.548, 5.888], [-7.864, 0.59, 5.889], [-4.716, 2.553, 5.904], [-4.714, 0.589, 5.905], [-7.864, 5.111, 7.698], [-7.874, 3.22, 7.695], [-1.576, 5.104, 7.726], [-4.707, 5.12, 7.726], [-1.567, 3.209, 7.726], [-4.704, 3.223, 7.729], [-6.294, 0.61, 8.589], [0.003, 0.577, 8.604], [-6.308, 2.564, 8.592], [-3.13, 2.542, 8.629], [-9.424, 2.533, 8.625], [-3.139, 0.588, 8.661], [-6.333, 3.29, 10.384], [-6.283, 0.068, 10.412], [-9.432, 5.081, 10.412], [-9.414, 3.194, 10.438], [-3.092, 3.244, 10.465], [-3.137, 5.141, 10.526], [-4.745, 2.654, 11.204], [-7.87, 0.65, 11.231], [-4.754, 0.709, 11.277], [-1.516, 0.525, 11.351], [-1.504, 2.494, 11.434], [-7.841, 2.628, 11.444], [-1.024, 4.478, 13.206], [-7.811, 0.303, 13.206], [-5.377, 1.533, 13.298], [-3.204, 3.037, 13.363], [-7.963, 3.034, 13.999], [-5.568, 4.178, 14.016], [-0.805, 1.846, 14.042], [-3.19, 0.466, 14.036], [-9.138, 4.964, 15.466], [-6.763, 1.109, 15.466], [-2.023, 3.675, 15.526], [-4.394, 2.372, 15.535], [-4.35, 4.892, 16.272], [-1.984, 1.082, 16.276], [-6.697, 3.62, 16.271], [-9.059, 2.339, 16.284], [-7.884, 0.427, 17.84], [-5.535, 1.704, 17.851], [-0.811, 4.266, 17.86], [-3.164, 2.982, 17.86], [-0.842, 1.74, 18.629], [-7.92, 3.006, 18.627], [-3.195, 0.461, 18.618], [-5.564, 4.28, 18.616], [-9.114, 4.935, 20.131], [-6.73, 1.085, 20.129], [-2.023, 3.652, 20.152], [-4.375, 2.368, 20.14], [-2.025, 1.076, 20.979], [-9.064, 2.358, 20.922], [-4.332, 4.897, 20.925], [-6.692, 3.604, 20.933]]}}, {"contact_face": "(0001)", "contact_strains_percent": [0.8, -5.7], "area_angstrom2": 48.1, "formula": "Al27Ga30N57Ru64", "electron_barrier_eV": 2.18, "hole_barrier_eV": 2.0, "interface_energy_J_per_m2": 3.0, "rough_electron_barrier_at_the_opposite_face_eV": 1.27, "k_mesh": [6, 4, 1], "largest_force_eV_per_angstrom": 0.092, "relaxation_settled": true, "thickest_mixed_layer_angstrom": 0.0, "contact_atoms": 64, "contact_atoms_over_3.6_angstrom_from_the_semiconductors": 48, "structure_from_the_learned_potential": {"lattice_angstrom": [[0.0, 5.098, 0.0], [-9.436, 0.0, 0.0], [1.13, 0.578, 43.761]], "species": ["Ru", "Ru", "Ru", "Ru", "Ru", "Ru", "Ru", "Ru", "Ru", "Ru", "Ru", "Ru", "Ru", "Ru", "Ru", "Ru", "N", "N", "Ga", "Ga", "N", "Ga", "Al", "Al", "N", "N", "Al", "N", "N", "Ga", "N", "N", "Ga", "Ga", "Al", "N", "Al", "Al", "N", "N", "N", "N", "N", "Ga", "Ga", "Ga", "Al", "N", "Al", "N", "Al", "N", "Ga", "N", "Ga", "N", "Ga", "N", "Al", "N", "Al", "N", "Al", "N", "Ga", "N", "Ga", "N", "Ga", "N", "Al", "N", "Al", "N", "Al", "N", "Ga", "N", "Ga", "N", "Ga", "N", "Al", "N", "Al", "N", "Al", "N", "Ga", "N", "Ga", "N", "Ga", "N", "Al", "N", "Al", "N", "Al", "N", "Ga", "N", "Ga", "N", "Ga", "N", "Al", "N", "Al", "Al", "N", "N", "Ga", "N", "Ga", "N", "Ga", "N", "N", "N", "Al", "N", "Al", "Al", "Ga", "N", "Ga", "N", "Ga", "N", "Ru", "Ru", "Ru", "Ru", "Ru", "Ru", "Ru", "Ru", "Ru", "Ru", "Ru", "Ru", "Ru", "Ru", "Ru", "Ru", "Ru", "Ru", "Ru", "Ru", "Ru", "Ru", "Ru", "Ru", "Ru", "Ru", "Ru", "Ru", "Ru", "Ru", "Ru", "Ru", "Ru", "Ru", "Ru", "Ru", "Ru", "Ru", "Ru", "Ru", "Ru", "Ru", "Ru", "Ru", "Ru", "Ru", "Ru", "Ru"], "cartesian_positions_angstrom": [[-1.104, 3.281, -17.302], [-8.18, 4.561, -17.254], [-5.821, 0.692, -17.231], [-3.485, 1.971, -17.224], [-8.204, 1.99, -17.243], [-3.46, 4.556, -17.176], [-1.144, 0.687, -17.186], [-5.867, 3.25, -17.188], [-9.034, 3.294, -15.237], [-1.941, 2.147, -15.194], [-6.74, 1.899, -15.122], [-4.304, 3.258, -15.093], [-9.062, 0.687, -15.094], [-6.687, 4.535, -15.03], [-4.381, 0.669, -14.56], [-1.895, 4.749, -14.339], [-6.111, 0.645, -13.405], [-0.286, 0.443, -13.171], [-5.884, 2.945, -13.161], [-0.293, 2.412, -13.094], [-3.141, 0.535, -13.01], [-3.099, 2.57, -13.023], [-6.278, 0.093, -11.46], [-0.037, 5.03, -11.392], [-6.252, 3.273, -11.368], [-0.03, 3.143, -11.357], [-3.148, 5.068, -11.248], [-3.137, 3.187, -11.232], [-7.866, 0.572, -10.554], [-7.856, 2.532, -10.503], [-4.751, 0.598, -10.446], [-1.56, 0.539, -10.404], [-4.726, 2.544, -10.374], [-1.563, 2.488, -10.352], [-7.859, 5.1, -8.672], [-7.859, 3.201, -8.689], [-4.736, 5.107, -8.608], [-1.564, 5.084, -8.585], [-4.725, 3.218, -8.597], [-1.566, 3.196, -8.586], [-6.31, 0.584, -7.735], [-9.414, 0.574, -7.733], [-3.153, 0.578, -7.719], [-6.308, 2.547, -7.712], [-9.413, 2.538, -7.711], [-3.149, 2.54, -7.688], [-6.296, 0.011, -5.898], [-6.296, 3.214, -5.911], [-3.147, 0.008, -5.888], [-3.146, 3.214, -5.896], [-9.429, 0.008, -5.897], [-9.431, 3.211, -5.911], [-7.864, 2.55, -4.994], [-7.864, 0.584, -4.994], [-4.718, 2.55, -4.994], [-4.718, 0.584, -4.994], [-1.573, 2.55, -4.994], [-1.573, 0.584, -4.994], [-4.718, 0.012, -3.178], [-4.718, 3.217, -3.178], [-1.573, 0.012, -3.178], [-1.573, 3.217, -3.178], [-7.864, 0.012, -3.178], [-7.864, 3.217, -3.178], [-6.291, 2.55, -2.27], [-6.291, 0.584, -2.27], [-3.145, 2.55, -2.27], [-3.145, 0.584, -2.27], [-9.436, 2.55, -2.27], [-9.436, 0.584, -2.27], [-3.145, 0.012, -0.454], [-3.145, 3.217, -0.454], [-9.436, 0.012, -0.454], [-9.436, 3.217, -0.454], [-6.291, 0.012, -0.454], [-6.291, 3.217, -0.454], [-4.718, 2.55, 0.454], [-4.718, 0.584, 0.454], [-1.573, 2.55, 0.454], [-1.573, 0.584, 0.454], [-7.864, 2.55, 0.454], [-7.864, 0.584, 0.454], [-1.573, 0.012, 2.27], [-1.573, 3.217, 2.27], [-7.864, 0.012, 2.27], [-7.864, 3.217, 2.27], [-4.718, 0.012, 2.27], [-4.718, 3.217, 2.27], [-3.145, 2.55, 3.178], [-3.145, 0.584, 3.178], [-9.436, 2.55, 3.178], [-9.436, 0.584, 3.178], [-6.291, 2.55, 3.178], [-6.291, 0.584, 3.178], [-9.436, 0.012, 4.994], [-9.436, 3.217, 4.994], [-6.291, 0.012, 4.994], [-6.291, 3.217, 4.994], [-3.145, 0.012, 4.994], [-3.145, 3.217, 4.994], [-1.571, 2.55, 5.893], [-1.571, 0.587, 5.909], [-7.864, 2.55, 5.894], [-7.866, 0.586, 5.911], [-4.718, 2.55, 5.889], [-4.719, 0.589, 5.9], [-4.719, 5.113, 7.712], [-4.72, 3.22, 7.705], [-1.568, 5.11, 7.726], [-7.865, 5.11, 7.729], [-1.564, 3.216, 7.714], [-7.869, 3.215, 7.715], [-3.145, 2.548, 8.588], [-3.147, 0.591, 8.621], [-6.29, 2.547, 8.595], [-6.289, 0.59, 8.63], [0.002, 2.542, 8.609], [-0.0, 0.58, 8.668], [-3.135, 3.243, 10.396], [-6.3, 3.239, 10.406], [-3.16, 5.129, 10.448], [-9.431, 3.207, 10.445], [-6.275, 5.126, 10.462], [0.0, 5.095, 10.5], [-4.715, 2.61, 11.286], [-4.711, 0.664, 11.307], [-1.574, 2.554, 11.32], [-1.603, 0.583, 11.349], [-7.856, 2.544, 11.337], [-7.841, 0.567, 11.364], [-2.201, 5.15, 13.382], [-7.201, 0.061, 13.427], [-4.702, 1.202, 13.443], [-9.422, 3.792, 13.624], [-9.391, 1.306, 13.658], [-4.663, 3.829, 13.669], [-2.39, 2.623, 13.69], [-6.971, 2.624, 13.694], [-3.185, 1.256, 15.676], [-5.56, 5.125, 15.691], [-7.86, 1.296, 15.696], [-0.813, 5.107, 15.704], [-7.881, 3.862, 15.715], [-0.832, 2.562, 15.723], [-5.463, 2.554, 15.744], [-3.161, 3.858, 15.771], [-4.703, 1.283, 17.884], [-4.713, 3.846, 17.892], [-2.343, 5.118, 17.892], [-9.426, 1.289, 17.883], [-2.363, 2.556, 17.893], [-9.426, 3.84, 17.884], [-7.068, 5.118, 17.884], [-7.064, 2.57, 17.883], [-3.166, 1.29, 20.059], [-3.164, 3.838, 20.052], [-0.803, 5.113, 20.047], [-7.883, 1.293, 20.04], [-0.81, 2.564, 20.044], [-7.882, 3.841, 20.048], [-5.525, 5.113, 20.052], [-5.519, 2.564, 20.047], [-4.706, 1.289, 22.21], [-4.704, 3.836, 22.218], [-2.351, 5.111, 22.209], [-9.429, 1.289, 22.206], [-2.353, 2.565, 22.224], [-9.43, 3.839, 22.203], [-7.066, 5.118, 22.207], [-7.063, 2.564, 22.202], [-3.162, 1.283, 24.393], [-3.156, 3.844, 24.405], [-0.819, 5.119, 24.374], [-7.896, 1.296, 24.363], [-0.801, 2.558, 24.368], [-7.873, 3.845, 24.34], [-5.513, 5.109, 24.373], [-5.517, 2.558, 24.376]]}, "structure_relaxed_in_r2scan": {"lattice_angstrom": [[0.0, 5.098, 0.0], [-9.436, 0.0, 0.0], [1.125, 0.578, 43.735]], "species": ["Ru", "Ru", "Ru", "Ru", "Ru", "Ru", "Ru", "Ru", "Ru", "Ru", "Ru", "Ru", "Ru", "Ru", "Ru", "Ru", "N", "N", "Ga", "Ga", "N", "Ga", "Al", "Al", "N", "N", "Al", "N", "N", "Ga", "N", "N", "Ga", "Ga", "Al", "N", "Al", "Al", "N", "N", "N", "N", "N", "Ga", "Ga", "Ga", "Al", "N", "Al", "N", "Al", "N", "Ga", "N", "Ga", "N", "Ga", "N", "Al", "N", "Al", "N", "Al", "N", "Ga", "N", "Ga", "N", "Ga", "N", "Al", "N", "Al", "N", "Al", "N", "Ga", "N", "Ga", "N", "Ga", "N", "Al", "N", "Al", "N", "Al", "N", "Ga", "N", "Ga", "N", "Ga", "N", "Al", "N", "Al", "N", "Al", "N", "Ga", "N", "Ga", "N", "Ga", "N", "Al", "N", "Al", "Al", "N", "N", "Ga", "N", "Ga", "N", "Ga", "N", "N", "N", "Al", "N", "Al", "Al", "Ga", "N", "Ga", "N", "Ga", "N", "Ru", "Ru", "Ru", "Ru", "Ru", "Ru", "Ru", "Ru", "Ru", "Ru", "Ru", "Ru", "Ru", "Ru", "Ru", "Ru", "Ru", "Ru", "Ru", "Ru", "Ru", "Ru", "Ru", "Ru", "Ru", "Ru", "Ru", "Ru", "Ru", "Ru", "Ru", "Ru", "Ru", "Ru", "Ru", "Ru", "Ru", "Ru", "Ru", "Ru", "Ru", "Ru", "Ru", "Ru", "Ru", "Ru", "Ru", "Ru"], "cartesian_positions_angstrom": [[-1.078, 3.29, -17.284], [-8.18, 4.558, -17.25], [-5.808, 0.688, -17.259], [-3.476, 1.981, -17.206], [-8.21, 2.0, -17.252], [-3.482, 4.579, -17.187], [-1.15, 0.686, -17.158], [-5.863, 3.265, -17.2], [-8.991, 3.287, -15.22], [-1.928, 2.163, -15.188], [-6.701, 1.894, -15.201], [-4.324, 3.264, -15.11], [-9.041, 0.707, -15.07], [-6.678, 4.545, -14.951], [-4.363, 0.655, -14.567], [-1.86, 4.776, -14.381], [-6.103, 0.705, -13.355], [-0.309, 0.464, -13.16], [-5.926, 2.848, -13.152], [-0.328, 2.44, -13.098], [-3.129, 0.536, -13.042], [-3.092, 2.618, -13.043], [-6.273, 0.085, -11.462], [-0.041, 5.043, -11.395], [-6.255, 3.273, -11.354], [-0.034, 3.159, -11.34], [-3.146, 5.083, -11.266], [-3.142, 3.201, -11.229], [-7.865, 0.577, -10.541], [-7.86, 2.536, -10.507], [-4.744, 0.601, -10.438], [-1.566, 0.551, -10.398], [-4.726, 2.549, -10.382], [-1.566, 2.499, -10.362], [-7.86, 5.102, -8.679], [-7.861, 3.203, -8.681], [-4.735, 5.109, -8.615], [-1.568, 5.088, -8.593], [-4.725, 3.218, -8.593], [-1.569, 3.2, -8.581], [-6.309, 0.585, -7.732], [-9.416, 0.576, -7.73], [-3.154, 0.579, -7.714], [-6.309, 2.548, -7.717], [-9.415, 2.539, -7.716], [-3.15, 2.54, -7.692], [-6.296, 0.011, -5.903], [-6.295, 3.213, -5.91], [-3.148, 0.008, -5.891], [-3.146, 3.214, -5.894], [-9.429, 0.008, -5.902], [-9.43, 3.21, -5.909], [-7.864, 2.55, -4.994], [-7.864, 0.584, -4.994], [-4.718, 2.55, -4.994], [-4.718, 0.584, -4.994], [-1.573, 2.55, -4.994], [-1.573, 0.584, -4.994], [-4.718, 0.012, -3.178], [-4.718, 3.217, -3.178], [-1.573, 0.012, -3.178], [-1.573, 3.217, -3.178], [-7.864, 0.012, -3.178], [-7.864, 3.217, -3.178], [-6.291, 2.55, -2.27], [-6.291, 0.584, -2.27], [-3.145, 2.55, -2.27], [-3.145, 0.584, -2.27], [-9.436, 2.55, -2.27], [-9.436, 0.584, -2.27], [-3.145, 0.012, -0.454], [-3.145, 3.217, -0.454], [-9.436, 0.012, -0.454], [-9.436, 3.217, -0.454], [-6.291, 0.012, -0.454], [-6.291, 3.217, -0.454], [-4.718, 2.55, 0.454], [-4.718, 0.584, 0.454], [-1.573, 2.55, 0.454], [-1.573, 0.584, 0.454], [-7.864, 2.55, 0.454], [-7.864, 0.584, 0.454], [-1.573, 0.012, 2.27], [-1.573, 3.217, 2.27], [-7.864, 0.012, 2.27], [-7.864, 3.217, 2.27], [-4.718, 0.012, 2.27], [-4.718, 3.217, 2.27], [-3.145, 2.55, 3.178], [-3.145, 0.584, 3.178], [-9.436, 2.55, 3.178], [-9.436, 0.584, 3.178], [-6.291, 2.55, 3.178], [-6.291, 0.584, 3.178], [-9.436, 0.012, 4.994], [-9.436, 3.217, 4.994], [-6.291, 0.012, 4.994], [-6.291, 3.217, 4.994], [-3.145, 0.012, 4.994], [-3.145, 3.217, 4.994], [-1.571, 2.549, 5.898], [-1.57, 0.586, 5.905], [-7.864, 2.549, 5.9], [-7.865, 0.586, 5.907], [-4.719, 2.549, 5.895], [-4.718, 0.588, 5.898], [-4.719, 5.112, 7.719], [-4.721, 3.218, 7.703], [-1.57, 5.108, 7.73], [-7.864, 5.108, 7.732], [-1.564, 3.214, 7.71], [-7.868, 3.213, 7.713], [-3.147, 2.547, 8.595], [-3.146, 0.592, 8.622], [-6.291, 2.547, 8.607], [-6.29, 0.59, 8.63], [0.001, 2.539, 8.617], [0.001, 0.581, 8.658], [-3.137, 3.245, 10.387], [-6.302, 3.24, 10.407], [-3.152, 5.128, 10.462], [-9.435, 3.208, 10.44], [-6.279, 5.126, 10.471], [-0.001, 5.092, 10.497], [-4.711, 2.615, 11.303], [-4.711, 0.671, 11.304], [-1.582, 2.55, 11.328], [-1.591, 0.579, 11.351], [-7.864, 2.546, 11.354], [-7.848, 0.57, 11.361], [-2.207, 5.153, 13.463], [-7.174, 0.056, 13.461], [-4.693, 1.223, 13.468], [-9.401, 3.807, 13.619], [-9.384, 1.29, 13.636], [-4.671, 3.831, 13.658], [-2.373, 2.612, 13.685], [-6.974, 2.605, 13.699], [-3.164, 1.28, 15.7], [-5.54, 5.127, 15.708], [-7.856, 1.291, 15.688], [-0.794, 5.113, 15.712], [-7.868, 3.848, 15.694], [-0.815, 2.572, 15.682], [-5.461, 2.575, 15.728], [-3.159, 3.854, 15.739], [-4.716, 1.294, 17.857], [-4.727, 3.854, 17.871], [-2.352, 5.117, 17.858], [-9.438, 1.292, 17.864], [-2.367, 2.56, 17.869], [-9.434, 3.846, 17.863], [-7.077, 5.116, 17.87], [-7.083, 2.567, 17.862], [-3.167, 1.295, 20.052], [-3.162, 3.844, 20.027], [-0.807, 5.12, 20.044], [-7.889, 1.294, 20.026], [-0.813, 2.569, 20.018], [-7.883, 3.846, 20.04], [-5.528, 5.12, 20.039], [-5.514, 2.571, 20.037], [-4.726, 1.294, 22.187], [-4.731, 3.844, 22.216], [-2.364, 5.122, 22.194], [-9.447, 1.293, 22.201], [-2.371, 2.57, 22.222], [-9.448, 3.846, 22.189], [-7.085, 5.125, 22.199], [-7.086, 2.571, 22.187], [-3.151, 1.295, 24.384], [-3.163, 3.85, 24.358], [-0.82, 5.125, 24.392], [-7.91, 1.302, 24.361], [-0.812, 2.566, 24.348], [-7.866, 3.855, 24.335], [-5.519, 5.117, 24.363], [-5.51, 2.567, 24.373]]}}], "run_times": ["structure search with the learned potential PET-MAD, 4 runs (147 to 221 atoms): 542 to 815 s each on 16 vCPUs (AMD EPYC, Intel Xeon).", "r²SCAN relaxation of a contact's cell in our DFT code, 2 runs (147 to 178 atoms): 228 to 319 s each on 16 vCPUs (AMD EPYC, Intel Xeon).", "r²SCAN single point of a contact's cell in our DFT code (147 atoms): 204 s on 16 vCPUs (Intel Xeon).", "r²SCAN single point of the bulk semiconductor in our DFT code (4 atoms): 4 s on 16 vCPUs (AMD EPYC).", "r²SCAN single points of the bulk references in our DFT code, 2 runs (2 to 4 atoms): 5 to 6 s each on 8 vCPUs (AMD EPYC, Intel Xeon).", "r²SCAN single points of the bulk references in our DFT code, 3 runs (1 to 4 atoms): 4 to 7 s each on 16 vCPUs (AMD EPYC).", "r²SCAN single point of a contact's cell in our DFT code (178 atoms): 272 s on 32 vCPUs (Intel Xeon)."]}